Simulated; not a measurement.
{"title": "Diffusion of Bi through NbAl₃, by Al vacancies", "series": ["Bi in intermetallic compounds, on a host atom's site", "Guests in NbAl₃, on the Al site"], "method": "Plane-wave PAW DFT in our DFT code, in a neutral periodic cell of the ideal crystal, of fixed size, at 0 K, with no zero-point energy or spin–orbit coupling. The learned potential PET-OMat-S 1.0 proposed starting structures, and gives none of the values. r²SCAN relaxed them with quicker settings: a 2×2×2 k-mesh, a smearing of 0.2 eV, coarser grids, larger cores for a host's late metals, and plane waves that fade out around 390 eV. r²SCAN's energies are single points at those structures, on a 6×6×5 mesh (interpolated from a coarser one) with that cutoff at 390 eV and a search for lower electronic and magnetic states, and are extrapolated from a smearing of 0.1 eV to none. PBEsol, RPBE and optB86b-vdW gave single points on the coarse mesh, with spin only where r²SCAN has moments and with those structures stretched to each one's own lattice, and take r²SCAN's correction for the mesh.", "search": "The potential found 16 forms and tried 57 paths between them. r²SCAN then made 15 relaxations, screened the saddles that could matter by single points, and made 3 climbing-image elastic bands, from bent starts. No saddle's vibrations were calculated. The search allows one vacancy, within 5.2 Å of the guest, and at most one host atom on a wrong site, so it leaves out clusters of vacancies. This is diffusion through the perfect lattice, while in a real film grain boundaries are often much faster.", "definitions": "The migration barrier is the highest saddle of the lowest path found on which the guest can travel without end, over the defect's lowest form. The pair has to travel as a whole, so the vacancy must also get round the guest, or leave it and come back. A binding energy is positive where the two attract. The activation energies are the highest saddle over the lone guest on its site, with and without the cost of making the vacancy, and hold at low temperature while few guests are paired. But where a vacancy costs less than the binding energy, most guests on these sites are paired in equilibrium, so the one with equilibrium vacancies counts from the pair, and equals the migration barrier. Clusters aren't allowed for. A guest that prefers another sort of site has to pay that difference too. A removed host atom goes to a reservoir at either of two limits. Each is where the host meets that pure element (body-centred cubic Nb; face-centred cubic Al) or, if that comes first, where the other element's vacancies cost nothing. Each method has its own limits, which are named as in r²SCAN. These are outer bounds, which ignore antisites, the host's other compounds and any that the guest would form. A relaxation volume is by how much the defect would swell the crystal at a fixed shape (which the bulk modulus also assumes), and directions are on the conventional cell's three axes.", "known_errors": "Against measurements, the main method's activation energies with equilibrium vacancies, taken at a pure element's chemical potential or midway between the two and not at these records' narrower limits, were 51% off on average (2.25 eV, and at worst 101% too high, for Mo in MoSi₂) for 10 cases in TiC, ZrC, NbC, NiAl, MoSi₂, TiSi₂, CoSi₂ and TiN, and 9 were too high. That misses our mark for the values. The other functionals erred alike. The cell's size and the search's limits explain a part. The rest, which wasn't tested, is probably that real samples are off stoichiometry, and diffuse by clusters of defects or along boundaries. So diffusion in a real film may be many decades faster. The barrier wasn't checked apart from the other terms. In tests, a final mesh 1.6 times as dense moved 9 barriers by 0.01 eV on average (0.4% of their size, and 0.03 eV at most), and 21 vacancies' formation energies by 0.03 eV on average (1.4% of their size, and 0.13 eV at most). Cells of twice the size moved 14 barriers by 0.09 eV on average (3.0% of their size, and 0.39 eV at most), and 12 vacancies' formation energies by 0.07 eV on average (2.3% of their size, and 0.29 eV at most). VASP in our DFT code's place moved 7 barriers by 0.01 eV on average (0.3% of their size, and 0.02 eV at most), and 4 vacancies' formation energies by 0.01 eV on average (0.3% of their size, and 0.02 eV at most). The search can miss a lower path or form. Of 53 routes that a test searched again, twice as hard and with other potentials, 4 ended with a saddle or a resting form over 0.1 eV lower, and 2 with one that much higher, by up to 23% of the barrier. Binding energies are less sure in proportion. The denser mesh moved 7 of them by 0.03 eV on average (9% of their size, and 0.06 eV at most), and the larger cells moved 10 by 0.04 eV (10%, and 0.14 eV at most).", "host": {"name": "NbAl₃", "structure": "TiAl₃ type", "space_group": "I4/mmm (139)", "r²SCAN lattice constants, Å": [3.835, 3.835, 8.579], "r²SCAN bulk modulus, GPa": 136, "supercell": "108 sites, at least 11.5 Å from their images", "formation energy, eV per atom": {"r²SCAN": -0.48, "PBEsol": -0.42, "RPBE": -0.42, "optB86b-vdW": -0.42}, "r²SCAN mean Bader charges, e": {"Nb": -0.58, "Al": 0.19}, "r²SCAN chemical potentials, in eV from the pure elements'": {"Nb-rich": {"Nb": 0.0, "Al": -0.64}, "Al-rich": {"Nb": -1.93, "Al": 0.0}}}, "values": {"migration barrier, eV": {"r²SCAN": 1.25, "PBEsol": 1.04, "RPBE": 1.06, "optB86b-vdW": 1.01}, "vacancy's formation energy, eV": {"against pure Al": {"r²SCAN": 2.42, "PBEsol": 2.29, "RPBE": 2.06, "optB86b-vdW": 2.18}, "Nb-rich": {"r²SCAN": 1.78, "PBEsol": 1.73, "RPBE": 1.5, "optB86b-vdW": 1.62}, "Al-rich": {"r²SCAN": 2.42, "PBEsol": 2.29, "RPBE": 2.06, "optB86b-vdW": 2.18}}, "activation energy with equilibrium vacancies, eV": {"Nb-rich": {"r²SCAN": 2.1, "PBEsol": 1.94, "RPBE": 1.74, "optB86b-vdW": 1.8}, "Al-rich": {"r²SCAN": 2.74, "PBEsol": 2.5, "RPBE": 2.29, "optB86b-vdW": 2.36}}, "binding energy of the lowest pair, eV": {"r²SCAN": 0.93, "PBEsol": 0.83, "RPBE": 0.83, "optB86b-vdW": 0.83}, "activation energy at a fixed concentration of vacancies, eV": {"r²SCAN": 0.31, "PBEsol": 0.21, "RPBE": 0.24, "optB86b-vdW": 0.19}, "the path's highest hop that moves the guest": {"in which": "the guest moves 2.11 Å", "its top over the lowest pair, eV": {"r²SCAN": 0.83, "PBEsol": 0.67, "RPBE": 0.64, "optB86b-vdW": 0.66}}, "directions": "That barrier is for travel within the (0 0 1) plane or any equivalent. A vacancy that goes further than 5.2 Å from the guest wasn't tried, and might open more directions at that barrier.", "migration barrier in all three dimensions (an upper bound), eV": {"r²SCAN": 2.15, "PBEsol": 1.98, "RPBE": 1.92, "optB86b-vdW": 1.92}, "agreement": "r²SCAN, PBEsol, RPBE and optB86b-vdW put the migration barrier from 1.01 to 1.25 eV, a spread of 19% of r²SCAN's value."}, "rates": {"about": "Each is log₁₀ of a rate in s⁻¹, as ν exp(−E/kT) with that functional's energy. ν is 5.7 THz, the frequency in a sine-shaped well of the limiting hop's r²SCAN height, length and mass. That leaves out the entropy and the number of equivalent hops, which can add two or more decades, and an error of 0.1 eV is 0.75 decades at 400 °C.", "one pair's passages over the highest saddle": {"100 °C": {"r²SCAN": -4.1, "PBEsol": -1.4, "RPBE": -1.6, "optB86b-vdW": -0.9}, "400 °C": {"r²SCAN": 3.4, "PBEsol": 4.9, "RPBE": 4.8, "optB86b-vdW": 5.2}, "800 °C": {"r²SCAN": 6.9, "PBEsol": 7.8, "RPBE": 7.8, "optB86b-vdW": 8.0}}}, "the lowest form, in r²SCAN": {"form": "The guest is on a site of Al, 0.13 Å from its centre. Empty site: Al (2.7 Å from the guest).", "guest's nearest atoms' distances, Å": {"Al": [2.79, 2.8, 2.87, 2.87, 3.02, 3.09, 3.09], "Nb": [2.86, 2.86, 2.9, 3.0]}, "guest's moment, μB": 0.0, "relaxation volume, Å³": 6.9, "atoms around the guest (x y z from it, Å)": "Al -1.93 -2.02 -0.06; Al -1.93 2.02 -0.06; Nb 0.13 1.97 2.07; Nb 0.13 -1.97 2.07; Al 2.07 1.99 -0.08; Al 2.07 -1.99 -0.08; Nb -1.84 0.00 -2.25; Nb 2.00 0.00 -2.24; Al 2.04 0.00 2.23; Al 0.08 -1.96 -2.38; Al 0.09 1.96 -2.38"}, "the highest saddle, in r²SCAN": {"on a hop in which": "an atom of Al moves 2.38 Å", "that atom's nearest atoms' distances, Å": {"Nb": [2.61, 2.69], "Al": [2.62, 2.74, 2.79, 2.93, 3.19], "Bi": [2.95]}, "guest's nearest atoms' distances, Å": {"Al": [2.82, 2.84, 2.9, 2.95, 3.0, 3.04, 3.08, 3.08, 3.66], "Nb": [2.86, 2.9, 2.93, 2.94]}, "guest's moment, μB": 0.0, "relaxation volume, Å³": 8.6, "atoms around the guest (x y z from it, Å)": "Al -1.92 2.07 0.00; Al 1.96 -2.06 -0.01; Nb -1.83 0.09 -2.20; Nb 0.10 -1.84 2.24; Al 2.06 2.04 0.00; Nb 0.08 1.98 2.16; Nb 2.00 0.05 -2.16; Al -1.16 -2.71 0.03; Al -1.88 0.04 2.34; Al 0.08 -1.94 -2.34; Al 0.09 2.03 -2.31; Al 2.05 0.06 2.30"}, "path": {"about": "Energies here are r²SCAN's with the quicker settings, over form A, which is the lowest with the final ones. These hops can be repeated without end, and each round advances the guest by 1.92 Å along [1 0 0] on average.", "forms": {"A": {"energy, eV": 0.0, "form": "The guest is on a site of Al, 0.13 Å from its centre. Empty site: Al (2.7 Å from the guest)."}, "B": {"energy, eV": 0.21, "form": "The guest is on a site of Al, 0.3 Å from its centre. Empty site: Al (2.4 Å from the guest)."}, "C": {"energy, eV": 0.96, "form": "The guest is on a site of Al, 0.02 Å from its centre. Empty site: Al (3.8 Å from the guest)."}}, "hops": [{"from": "B", "to": "C", "in which": "an atom of Al moves 2.38 Å", "top, eV": 1.22}, {"from": "C", "to": "B", "in which": "an atom of Al moves 2.38 Å", "top, eV": 1.22}, {"from": "B", "to": "B", "in which": "the guest moves 2.11 Å", "top, eV": 0.81}]}, "run_times": ["r²SCAN relaxation of the perfect supercell, in our DFT code (108 atoms): 38 s on 16 vCPUs (AMD EPYC).", "r²SCAN single points at the full cutoff, on the fine mesh with a search for lower electronic states, and on the coarse mesh, in our DFT code, 7 runs (107 to 108 atoms): 22 to 34 s each on one H100.", "single points in PBEsol, RPBE, optB86b-vdW, in our DFT code, 4 runs (107 to 108 atoms): 9 to 25 s each on one H100.", "relaxations of a reference crystal or molecule in each functional, in our DFT code, 8 runs (1 to 6 atoms): 5 to 50 s each on 8 vCPUs (AMD EPYC, Intel Xeon, Intel Xeon 6975P-C).", "a search for forms and paths with the learned potential PET-OMat-S 1.0, which only proposes structures (107 atoms): 326 s on 8 vCPUs (AMD EPYC).", "a stretch of the search for the lowest path, which is many r²SCAN relaxations and elastic bands, in our DFT code (107 atoms): 87 s on one H100.", "a search for single sites' forms with the learned potential PET-OMat-S 1.0, which only proposes structures, 2 runs (107 to 108 atoms): 69 to 276 s each on 4 vCPUs (AMD EPYC).", "r²SCAN relaxations of one site, in our DFT code, 2 runs (107 to 108 atoms): 82 to 128 s each on 8 vCPUs (AMD EPYC, AMD EPYC 9755)."]}